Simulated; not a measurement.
{"formula": "LiMoO2", "space_group": "C2/m", "property": "Bader charges", "method": {"name": "r²SCAN+U (U = 2.7 eV on Mo), with Bader's analysis of the density", "program": "our DFT code", "known_error": "In our tests on over 100 crystals, our DFT code's and VASP's mean charges of an element differed by 0.01 e in the median, and by about 0.3 e at most, in perchlorates, where our DFT code's match a calculation with all the electrons."}, "notes": ["A Bader charge is not an oxidation state: in a salt it's usually smaller, and in an alloy it also counts how the atoms share the space.", "Our own script averages the atoms' charges, and gives any maximum of the density on a bond between two like atoms of a non-metal or metalloid to those atoms.", "The remaining notes are on the crystal's structure and ground state.", "The gap in r²SCAN+U may be too narrow, but a U on Mo or W can also open a gap in a crystal that is really a metal.", "r²SCAN+U can choose the wrong magnetic order, or give one to a crystal that really has none."], "caution": "The crystal's structure or ground state is in some doubt; see the notes after the results.", "values": {"mean_charges_e": {"Li": 0.91, "Mo": 1.84, "O": -1.38}, "mean_basin_volumes_Å3": {"Li": 3.1, "Mo": 11.8, "O": 12.8}}, "structure": {"cell": {"a": 5.376, "b": 3.006, "c": 5.342, "beta": 110.21}, "sites": [["Li", "2c", 0, 0, 0.5], ["Mo", "2b", 0, 0.5, 0], ["O", "4i", 0.2562, 0, 0.2428]], "relaxed_in": "r²SCAN+U (U = 2.7 eV on Mo)", "starting_structure": "a calculated one from the Materials Project"}, "ground_state": {"method": "r²SCAN+U", "program": "our DFT code", "energy_above_hull_meV_per_atom": 0, "magnetic_order": "antiferromagnetic"}, "notes_on_the_results": {"notes": ["The remaining notes are on the crystal's structure and ground state.", "The crystal's relaxation began in space group C2/m with 8 atoms in the primitive cell, and ended within 0.03 Å of a smaller cell in that group.", "The lowest calculated mixture of competing phases rests on the fitted energy of Mo, with which that metal's compounds are usually off by 0.1 eV for each of its atoms, and seldom by over 0.3. Alloys and other metal-rich compounds of Mo are left out in r²SCAN+U, and one of them might lower the mixture.", "In its magnetic order, a distortion shifts atoms by up to 0.08 Å, which is averaged out in the structure that is given.", "A U works against bonds between atoms of Mo or W, and favours moments in their place. In this crystal, atoms of Mo or W have moments, and their polyhedra share edges or faces. Not all such neighbours really bond. But if these do, their moments, their couplings and the gap may be false, and a form with shorter bonds may be more stable. An oxide may also seem much more stable than it is: of 36 with such moments, the U lowered the energy above the hull in 28, and by over 100 meV per atom in 11."]}, "run_times": {"this_property": ["Our DFT code, r²SCAN+U single point with Bader charges (16 atoms, 240 k-points, spin-polarised): 35 s on 16 vCPUs (AMD EPYC)."]}}